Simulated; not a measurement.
{"formula": "BaSr2O3", "space_group": "P-3m1", "property": "point defect", "of": {"defect": "Gd on Sr's site"}, "method": {"name": "HSE06 supercell at one k-point, with the atoms held where r²SCAN left them after a search in PBEsol, and corrected for its size, with the 4f electrons of Gd held in the core, as many as Gd³⁺ has", "program": "VASP 6.6.1, with our DFT code for the band gap and the permittivities, and pydefect 0.10.1 for the correction", "known_error": "This sort of defect wasn't checked systematically, but donors' levels deeper than 0.1 eV were 0.3 eV from measured ones on average, and anion vacancies' 0.5 eV; any level at which the 4f shell of Gd gains or loses an electron is missing, and so is any charge that needs one."}, "notes": ["Charges from +1 to −1 were calculated, in a supercell of 54 atoms whose images lie 11.2 Å apart. There, at one mean-value k-point, away from Γ, VASP relaxed ten defect structures with PBEsol, and then, with r²SCAN, the best at each charge that the defect held. A relaxation stops, often at its first step in the second functional, once it is predicted to gain under 4 meV more in the first or 8 meV in the second, and that gain is counted. One that runs out of steps may have up to 50 meV left. The size correction (after Kumagai and Oba) uses a static permittivity of 23 to 25 by axis.", "Only the nearest neighbours are listed, so longer bonds may be left out.", "The remaining notes are on the crystal's structure and ground state.", "The gap in r²SCAN is typically 20 to 30% too narrow, by our tests."], "caution": "Some of these results are doubtful; see the notes after them.", "structure": {"cell": {"a": 3.731, "c": 9.195}, "sites": [["Ba", "1a", 0, 0, 0], ["Sr", "2d", "1/3", "2/3", 0.3404], ["O", "1b", 0, 0, 0.5], ["O", "2d", "1/3", "2/3", 0.8189]], "relaxed_in": "r²SCAN", "starting_structure": "a calculated one from the Open Quantum Materials Database"}, "values": {"host_band_gap_eV": 4.16, "stable_charges": [1, 0], "further_charges_may_be_stable": true, "transition_levels": [{"charges": "+1/0", "above_valence_band_eV": 4.14, "below_conduction_band_eV": 0.01, "kind": "shallow donor"}]}, "ground_state": {"method": "r²SCAN", "program": "our DFT code", "energy_above_hull_meV_per_atom": 20, "magnetic_order": "none"}, "notes_on_the_results": {"notes": ["VASP then ran HSE06 on two of the defect's structures and on the perfect cell, with the atoms held. Those are the states that were stable in r²SCAN or might become so, and the hybrid hasn't tested any other charge. The valence-band top is the perfect cell's highest level, moved by r²SCAN's step from its k-point to the true top, and the gap of 4.2 eV is HSE06's by our DFT code.", "As the Fermi level rises through the gap, the defect's charge goes from +1 to 0. (+1/0) is shallow: no deeper state of its electron was found, and a hydrogen-like model with a calculated band mass of 0.53 free-electron masses binds it by roughly 0.012 eV. No negative state was found to be stable in the gap.", "Counting from the valence-band top, the study from r²SCAN's energies, in the same gap, has (+1/0) shallow, about 0.012 eV from the conduction-band bottom by a hydrogen-like model.", "At a charge of +1, it has 6 O at 2.37 to 2.41 Å, where Sr had 6 O at 2.61 Å.", "In HSE06 some of the charge is in a band at a charge of 0, so that state is left out.", "The 4f electrons of Gd are held in the core, so any band edge, level or trapping that they would bring is left out. At a charge of −1 the extra electrons spread widely from each of the search's usual starting structures that settled in PBEsol, whose conduction band lies too low. So four distorted starting structures were relaxed again at a k-point where that band lies 0.46 eV higher. None gave a settled structure with those electrons localised in the gap. A DX centre isn't ruled out.", "These further numbers aren't settled. A state at a charge of 0 isn't counted, since some of the charge is in a band. If it is counted, then by HSE06's own states, at +1 and 0, (+1/0) lies 0.15 eV below the conduction-band bottom. The energy of so spread an electron depends on the cell. At its one k-point, the perfect crystal's lowest empty level lies 0.18 eV above the conduction-band bottom, and the electron gains up to 0.13 eV by exchange with itself.", "A shallow level's depth isn't the hybrid's own, since the model takes its mass and permittivity from the study in r²SCAN. HSE06 often makes so wide a gap too narrow, by a few tenths of an eV or, in the widest, by over 2 eV, so levels may lie further from one edge or both than is given, and one just inside the true gap may be missed."]}, "run_times": {"this_property": ["Our DFT code, r²SCAN single point (6 atoms, 72 k-points): 3 s on 4 vCPUs (Intel Xeon 6975P-C).", "Our DFT code, HSE06 single point with band energies (6 atoms, 50 k-points, bands at 1 k-point): 14 s on 16 vCPUs (AMD EPYC).", "Our DFT code, r²SCAN single point with band energies (6 atoms, 243 k-points, bands at 4 k-points): 5 s on 4 vCPUs (Intel Xeon 6975P-C).", "Our DFT code, r²SCAN DFPT Γ-point phonons, permittivity and Born charges with their ground state (6 atoms, 72 k-points, further k-points of its own for the field's response): 23 s on 4 vCPUs (Intel Xeon Platinum 8488C).", "pydefect, finite-size charge corrections, 10 runs: 2 s each on 4 vCPUs, summing to 20 s.", "Its runs, timed or not, include those on the perfect crystal, and the semilocal search for the defect's structures."]}}